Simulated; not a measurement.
{"formula": "Ba3Lu2O7", "space_group": "I4/mmm", "property": "band gap", "method": {"name": "HSE06, without phonons or spin–orbit coupling", "program": "dft", "known_error": "In our tests HSE06 and r²SCAN disagreed on which magnets are half-metals, as on Co₂MnSi and Co₂FeSi, and we have no test of one spin's gap against measurement."}, "notes": ["HSE06 exaggerates a metal's splitting of the spins, and can make a half-metal of one that really has no such gap, or no moments.", "The calculation keeps the crystal's symmetry, so it could miss a gap that needs orbitals or charges to order, or atoms to pair.", "The remaining notes are on the crystal's structure and ground state.", "Without a U, r²SCAN can turn an insulating oxide or halide with moments into a metal.", "r²SCAN can give a metal moments that are too large, or that the real one lacks, and can choose the wrong order."], "caution": "The crystal's structure or ground state is in some doubt; see the notes after the results.", "structure": {"cell": {"a": 4.283, "c": 21.842}, "sites": [["Ba", "2a", 0, 0, 0], ["Ba", "4e", 0, 0, 0.1843], ["Lu", "4e", 0, 0, 0.4019], ["O", "2b", 0, 0, 0.5], ["O", "4e", 0, 0, 0.3031], ["O", "8g", 0, 0.5, 0.0976]], "relaxed_in": "r²SCAN", "starting_structure": "a calculated one from the Alexandria database"}, "values": {"band_gap_eV": 0.0, "gap_of_one_spin_eV": 5.7, "sizes_of_the_largest_moments_within_atomic_spheres_μB": {"O": 0.38}}, "ground_state": {"method": "r²SCAN", "program": "dft", "energy_above_hull_meV_per_atom": 71, "band_gap_eV": 0.0, "magnetic_order": "ferromagnetic", "kind_of_order_is_decided_in_this_method": false}, "notes_on_the_results": {"notes": ["It is a half-metal in HSE06: the majority spin has a gap of 5.70 eV, with the Fermi level about 0.5 eV above the gap's lower edge.", "In r²SCAN it isn't a half-metal.", "The remaining notes are on the crystal's structure and ground state.", "The magnetic order is undecided, since the lowest states are too close to rank with confidence.", "Its largest moments lie on anions, and r²SCAN could have missed a gap that needs a distortion, or an order of the orbitals or charges."]}, "run_times": {"this_property": ["HSE06 single point with band energies (12 atoms, 147 k-points, bands at 7 k-points, spin-polarised): 5.8 min on 16 vCPUs (AMD EPYC)."]}}